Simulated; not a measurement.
{"title": "On MnCl₂(10-14), one Mn atom takes 2 acnac in exchange for the surface's halide", "sort": "ligand exchange", "process": "A model of a step in thermal atomic layer etching. Materials and reagents are varied systematically, so this pair needn't be a known or workable etch.", "surface": "MnCl₂(10-14). The reacting atom is one of the top Mn atoms, chosen for its low coordination. It starts with 5 Cl as neighbours, of which no Cl is terminal.", "notation": "Each energy is that of its equation's right side less the left, so it's negative where energy is released. What isn't in square brackets is a gas. acnac is 4-iminopent-2-en-2-olate.", "series": [{"series": "On chlorides, heavier halides and chlorinated surfaces, a metal atom takes 2 acnac in exchange for the surface's halide", "what_changes": "the surface", "here": "MnCl₂(10-14)"}, {"series": "On the (10-14) face of a dichloride of the CdCl₂ type, a metal atom takes 2 acnac in exchange for the surface's halide", "what_changes": "the compound", "here": "MnCl₂"}, {"series": "On MnCl₂(10-14), one Mn atom takes 2 of an anionic ligand in exchange for the surface's halide", "what_changes": "the ligand", "here": "acnac"}, {"series": "On MnCl₂(10-14), one Mn atom takes one acnac after another", "what_changes": "their number", "here": 2}, {"series": "On chlorides, heavier halides and chlorinated surfaces, a metal atom takes as many acnac as its valence", "what_changes": "the surface", "here": "MnCl₂(10-14)"}], "method": {"slab": "The slab was cut from the crystal, at r²SCAN+rVV10's lattice, as a stoichiometric and nonpolar one whose ending the learned potential PET-MAD chose. Both its sides were relaxed in r²SCAN+rVV10 before its lowest atoms were held. Its ions start in high spin, all parallel. The searches for lower electronic states keep that order, and no Hubbard U is used. For this record DFT relaxed all but the 18 held atoms of the slab's 72 (Mn₂₄Cl₄₈), in a periodic cell of 13.15 by 13.15 Å at 66° (1.58 nm²) that is 27.5 Å high.", "dft": "Plane-wave PAW DFT in our DFT code, with a cutoff of 570 eV (around which the plane waves fade out), the Γ point alone, Gaussian smearing of 0.02 eV and a dipole correction. Each gas is one molecule in a box, at the same cutoff. Structures were converged on r²SCAN+rVV10's own forces, to 0.03 eV/Å unless a doubt says otherwise, by our optimiser, in which a learned potential only chooses the next point. Each energy is then a single point with a search for lower electronic states, magnetic ones included. The values in HSE06-D3(BJ), rev-vdW-DF2, RPBE and ωB97M-V are such single points on r²SCAN+rVV10's structures, and not those methods' own minima or saddles. RPBE has no dispersion term, so can put a state that dispersion binds, as it does a large adsorbed molecule, far too high.", "search": "Each changed surface was searched with the potential PET-MAD-S 1.6, learned from r²SCAN without spin, with D3(BJ) added, in 144 to 480 relaxations from random starts, short hot dynamics, ligands placed anew and hops of anions. That potential was shown Mg in place of Mn. The lowest forms were then annealed and ranked again by a second learned potential, for further starts. Only forms in which every ligand is whole and bonded to the reacting atom, and no other metal atom has moved by over 1.6 Å, were counted. Those counts include a deeper search, from new starts and with more moves of anions, for the surface with 2 acnac on its Mn atom and 2 Cl fewer and the surface without its Mn atom and 2 Cl. The vacancy was also searched without the limit on moves, which gained 0.1 eV at most. Molecules' shapes and spins were searched with the learned potential OrbMol-v2. DFT relaxed the lowest one or few of each, and its own lowest is given. A lower form may exist.", "crystal": "The bulk crystal is MnCl₂ in the space group R-3m, relaxed in r²SCAN+rVV10, with a 7×7×7 mesh of k-points. It starts as a ferromagnet, and its largest moment in μB ends at 4.6 in HSE06-D3(BJ), 4.6 in RPBE, 4.5 in rev-vdW-DF2, 4.6 in r²SCAN+rVV10 and 4.6 in ωB97M-V."}, "known_errors": ["This sort missed our check against the temperatures at which chlorosilanes and TiCl₄ begin to etch fluoride powders, which tests only an order. Over 17 cases, the energy of an atom's whole removal from one flat face in r²SCAN+rVV10 put 28 of 38 like pairs (74%) in the measured order, where the mark was 75% and chance gives 50%. Those cases rest on seven slabs, and no other ligand or sort of surface was tested.", "A search with twice the effort and another seed led DFT to a form of one of the changed surfaces over 0.1 eV lower in 11 of 46 repeated cases (by up to 1.33 eV). Those repeats were made without any deeper search. On halides, slabs with 1.5 to 2.1 times the atoms changed 12 cases' energies by 0.076 eV on average (2.1% of their mean size), and by at most 0.22. VASP, on the same structures and where it found the same total moments, changed 26 cases' energies by 0.035 eV on average (1.3% of their mean size), and by at most 0.18. A finer k-mesh changed 24 cases' energies by 0.007 eV on average (0.2% of their mean size), and by at most 0.08.", "With two or more ligands on the atom, one search alone can miss a far lower form. ", "Molecules and crystals passed our check of the changes between like cases, against measured or tabulated enthalpies, which include the vibrations that these energies lack. r²SCAN+rVV10's mean errors, with their shares of the enthalpies' mean size, were 0.17 eV (5%) for 19 sublimations of halides, 0.10 eV (9%) for 13 gaseous dimers and adducts, 0.31 eV (33%) for 9 gas reactions that each exchange two to four F for Cl (half of it from InF₃ alone) and 0.33 eV (35%) for 4 reactions that form gaseous acetylacetonates. In the first two groups its values mostly lie above the enthalpies. On r²SCAN+rVV10's structures the four shares were 4, 8, 50 and 52% in HSE06-D3(BJ); 11, 10, 39 and 46% in rev-vdW-DF2; 43, 42, 41 and 53% in RPBE; 4, 5, 35 and 24% in ωB97M-V.", "Energies are electronic ones, extrapolated to no smearing, with no zero-point, thermal or entropy terms and no spin–orbit coupling. They hold for this slab and coverage, and the slab's size wasn't varied for this case.", "These are differences between minima. No barrier was calculated, nor any decomposition of the ligands, and each gas is the one written molecule, though some would condense or form larger ones."], "doubts": ["Some of these results are doubtful; see the notes after them."], "values": [{"quantity": "energy to take up the last ligand from its acid", "definition": "[the surface with 1 acnac on its Mn atom and 1 Cl fewer] + Hacnac → [the surface with 2 acnac on its Mn atom and 2 Cl fewer] + HCl", "eV": {"r²SCAN+rVV10": 0.35, "HSE06-D3(BJ)": 0.46, "rev-vdW-DF2": 0.41, "RPBE": 1.23, "ωB97M-V": 0.3}, "agreement": "The 4 methods with dispersion agree on the sign, and span 0.16 eV, or 46% of r²SCAN+rVV10's value. RPBE, without dispersion, has the same sign as r²SCAN+rVV10."}, {"quantity": "energy for the atom to leave with its ligands", "definition": "[the surface with 2 acnac on its Mn atom and 2 Cl fewer] → [the surface without its Mn atom and 2 Cl] + Mn(acnac)₂", "eV": {"r²SCAN+rVV10": 2.36, "HSE06-D3(BJ)": 3.02, "rev-vdW-DF2": 1.39, "RPBE": -0.58, "ωB97M-V": 3.45}, "agreement": "The 4 methods with dispersion agree on the sign, and span 2.06 eV, or 87% of r²SCAN+rVV10's value. RPBE, without dispersion, has the opposite sign to r²SCAN+rVV10."}, {"quantity": "energy for the atom to leave as its plain halide", "definition": "[the starting surface] → [the surface without its Mn atom and 2 Cl] + MnCl₂", "eV": {"r²SCAN+rVV10": 2.81, "HSE06-D3(BJ)": 3.01, "rev-vdW-DF2": 2.31, "RPBE": 1.07, "ωB97M-V": 3.09}, "agreement": "The 4 methods with dispersion agree on the sign, and span 0.78 eV, or 28% of r²SCAN+rVV10's value. RPBE, without dispersion, has the same sign as r²SCAN+rVV10."}, {"quantity": "energy of the whole removal from this site", "definition": "[the starting surface] + 2 Hacnac → [the surface without its Mn atom and 2 Cl] + Mn(acnac)₂ + 2 HCl", "eV": {"r²SCAN+rVV10": 3.01, "HSE06-D3(BJ)": 3.83, "rev-vdW-DF2": 2.14, "RPBE": 1.49, "ωB97M-V": 3.97}, "agreement": "The 4 methods with dispersion agree on the sign, and span 1.83 eV, or 61% of r²SCAN+rVV10's value. RPBE, without dispersion, has the same sign as r²SCAN+rVV10."}, {"quantity": "energy of the whole removal from the bulk crystal", "definition": "[one Mn atom's share of the bulk crystal] + 2 Hacnac → Mn(acnac)₂ + 2 HCl", "eV": {"r²SCAN+rVV10": 2.5, "HSE06-D3(BJ)": 3.22, "rev-vdW-DF2": 1.73, "RPBE": 1.29, "ωB97M-V": 3.35}, "agreement": "The 4 methods with dispersion agree on the sign, and span 1.62 eV, or 65% of r²SCAN+rVV10's value. RPBE, without dispersion, has the same sign as r²SCAN+rVV10."}], "notes": ["For Mn(acnac)₂, a form whose total moment is 2 μB larger lies only 0.01 eV higher in r²SCAN+rVV10. The other methods didn't calculate it."], "states": {"about": "All of these are r²SCAN+rVV10's, unless a key names another method. An atom's number is its place in the cell, and a bonded neighbour is any atom within about 1.3 times the sum of the covalent radii. Atoms' moments are Hirshfeld's. A slab's gap and edges are those of the whole thin slab at its k-points, surface states and underside included, so they aren't the material's own. Where a molecule has no bound empty level, its LUMO is a state of its box. The dipole is the whole cell's, and is positive where its positive end is on top. Numbers differ from state to state. Positions are those of the reacting atom, its ligands and their bonded neighbours, or of the atoms around a vacancy, with the vacuum along +z.", "each": [{"state": "the starting surface", "formula": "Mn₂₄Cl₄₈", "bonded_neighbours_Å": {"Mn10": "Cl62 2.41, Cl61 2.41, Cl28 2.46, Cl59 2.59, Cl60 2.59"}, "bonds_that_tie_it_to_the_surface_Å": {"Mn10": [2.41, 2.41, 2.46, 2.59, 2.59]}, "bader_charges_e": {"Mn10": 1.41}, "moments_muB": {"cell": 120.0, "Mn10": 4.63, "sizes on the other Mn": "4.61 to 4.63"}, "gap_eV": {"r²SCAN+rVV10": 2.5, "HSE06-D3(BJ)": 4.2}, "band_edges_from_the_vacuum_eV": {"r²SCAN+rVV10": {"highest_filled": -6.2, "lowest_empty": -3.71}, "HSE06-D3(BJ)": {"highest_filled": -7.09, "lowest_empty": -2.89}}, "dipole_e_Å": 0.0, "positions_Å": "Mn10 12.88 0.41 13.81; Cl28 13.06 0.14 11.37; Cl59 15.41 -0.12 13.95; Cl60 12.34 -2.12 13.95; Cl61 13.61 2.65 14.31; Cl62 10.54 0.65 14.31"}, {"state": "the surface with 1 acnac on its Mn atom and 1 Cl fewer", "formula": "Mn₂₄C₅H₈NOCl₄₇", "other_starts_relaxed_by_dft_lie_higher_by_eV": [0.0, 0.02], "bonded_neighbours_Å": {"Mn10": "N78 2.08, O72 2.19, Cl61 2.50, Cl28 2.59, Cl60 2.64, Cl59 2.72"}, "bonds_that_tie_it_to_the_surface_Å": {"Mn10": [2.5, 2.59, 2.64, 2.72]}, "ligands'_bonds_to_metal_atoms_Å": ["acnac: O72–Mn10 2.19, O72–Mn15 2.09, N78–Mn10 2.08"], "rise_from_its_starting_place_Å": 0.42, "bader_charges_e": {"Mn10": 1.46, "O72": -1.29, "N78": -1.29, "sum over the ligands": -0.68}, "moments_muB": {"cell": 120.0, "Mn10": 4.6, "sizes on the other Mn": "4.60 to 4.63"}, "gap_eV": {"r²SCAN+rVV10": 2.11, "HSE06-D3(BJ)": 3.93}, "dipole_e_Å": 0.73}, {"state": "the surface with 2 acnac on its Mn atom and 2 Cl fewer", "formula": "Mn₂₄C₁₀H₁₆N₂O₂Cl₄₆", "other_starts_relaxed_by_dft_lie_higher_by_eV": [0.02, 0.05, 0.05], "bonded_neighbours_Å": {"Mn10": "O71 2.04, O86 2.17, N77 2.23, Cl28 2.57, Cl60 2.60, Cl59 2.76"}, "bonds_that_tie_it_to_the_surface_Å": {"Mn10": [2.57, 2.6, 2.76]}, "ligands'_bonds_to_metal_atoms_Å": ["acnac: O71–Mn10 2.04, N77–Mn10 2.23, N77–Mn22 2.28", "acnac: O86–Mn10 2.17, O86–Mn15 2.13, N92–Mn15 2.08"], "rise_from_its_starting_place_Å": 0.4, "bader_charges_e": {"Mn10": 1.5, "O71": -1.25, "N77": -1.32, "O86": -1.29, "N92": -1.29, "sum over the ligands": -1.4}, "moments_muB": {"cell": 120.0, "Mn10": 4.59, "sizes on the other Mn": "4.59 to 4.63"}, "gap_eV": {"r²SCAN+rVV10": 1.9, "HSE06-D3(BJ)": 3.38}, "band_edges_from_the_vacuum_eV": {"r²SCAN+rVV10": {"highest_filled": -4.53, "lowest_empty": -2.64}, "HSE06-D3(BJ)": {"highest_filled": -5.51, "lowest_empty": -2.13}}, "dipole_e_Å": 0.98, "positions_Å": "Mn10 13.03 0.25 14.21; Mn15 10.02 -1.69 14.20; Mn22 16.03 2.19 13.87; Cl28 13.10 0.16 11.64; Cl59 15.73 -0.24 13.96; Cl60 12.55 -2.30 13.98; O71 13.55 0.09 16.17; C72 14.19 0.87 16.92; C73 14.63 0.31 18.24; C74 14.46 2.23 16.64; C75 14.04 2.94 15.50; C76 13.85 4.42 15.64; N77 13.80 2.34 14.32; H78 15.35 -0.49 18.04; H79 15.09 1.05 18.89; H80 13.77 -0.15 18.74; H81 14.84 2.82 17.46; H82 13.96 4.94 14.69; H83 12.83 4.59 16.00; H84 14.54 4.84 16.36; H85 13.42 3.01 13.65; O86 10.91 0.19 14.68; C87 10.48 0.85 15.73; C88 10.76 2.32 15.75; C89 9.88 0.28 16.83; C90 9.73 -1.11 17.12; C91 9.30 -1.45 18.52; N92 9.96 -2.05 16.25; H93 9.98 2.87 16.27; H94 11.70 2.49 16.29; H95 10.86 2.71 14.74; H96 9.58 0.96 17.61; H97 8.30 -1.04 18.70; H98 9.26 -2.52 18.67; H99 9.97 -1.00 19.25; H100 9.85 -2.98 16.63"}, {"state": "Hacnac", "formula": "C₅H₉NO", "bonded_neighbours_Å": {"H1": "N8 1.02"}, "bader_charges_e": {"H1": 0.51, "O2": -1.21, "N8": -1.28}}, {"state": "HCl", "formula": "HCl", "bonded_neighbours_Å": {"H1": "Cl2 1.28"}, "bader_charges_e": {"H1": 0.29, "Cl2": -0.29}}, {"state": "the surface without its Mn atom and 2 Cl", "formula": "Mn₂₃Cl₄₆", "bonded_neighbours_Å": {"Cl27": "Mn22 2.41, Mn23 2.41", "Cl58": "Mn21 2.30, Mn22 2.53", "Cl59": "Mn14 2.30, Mn23 2.53", "Mn22": "Cl27 2.41, Cl58 2.53, Cl52 2.53, Cl57 2.61, Cl48 2.61, Cl46 2.66", "Mn23": "Cl27 2.41, Cl59 2.53, Cl52 2.53, Cl44 2.61, Cl55 2.61, Cl50 2.66", "Mn21": "Cl58 2.30, Cl63 2.35, Cl57 2.43, Cl56 2.44", "Mn14": "Cl59 2.30, Cl60 2.35, Cl44 2.43, Cl45 2.44"}, "moments_muB": {"cell": 115.0, "sizes on the other Mn": "4.60 to 4.63"}, "gap_eV": {"r²SCAN+rVV10": 2.47, "HSE06-D3(BJ)": 4.17}, "dipole_e_Å": 0.17, "positions_Å": "Mn14 9.83 -2.12 13.86; Mn21 16.43 2.19 13.86; Mn22 15.44 -0.28 11.58; Mn23 12.49 -2.21 11.58; Cl27 13.07 0.13 11.41; Cl58 15.49 0.10 14.08; Cl59 12.12 -2.10 14.08"}, {"state": "Mn(acnac)₂", "formula": "MnC₁₀H₁₆N₂O₂", "other_starts_relaxed_by_dft_lie_higher_by_eV": [0.01, 0.14], "bonded_neighbours_Å": {"Mn1": "O2 1.87, O17 1.87, N8 1.91, N23 1.91"}, "bader_charges_e": {"Mn1": 1.51, "O2": -1.22, "N8": -1.29, "O17": -1.22, "N23": -1.29}, "moments_muB": {"molecule": 3.0, "Mn1": 3.12}, "homo_lumo_gap_eV": {"r²SCAN+rVV10": 1.47, "HSE06-D3(BJ)": 2.22}, "positions_Å": "Mn1 10.00 8.95 10.49; O2 11.28 9.40 11.79; C3 11.11 9.92 12.97; C4 12.38 10.14 13.73; C5 9.88 10.24 13.51; C6 8.65 10.06 12.85; C7 7.38 10.47 13.55; N8 8.58 9.55 11.63; H9 12.20 10.58 14.71; H10 13.04 10.81 13.16; H11 12.91 9.20 13.85; H12 9.86 10.66 14.50; H13 7.34 11.55 13.67; H14 6.50 10.15 13.01; H15 7.34 10.04 14.56; H16 7.65 9.47 11.26; O17 8.73 8.47 9.21; C18 8.90 7.96 8.03; C19 7.63 7.72 7.28; C20 10.13 7.65 7.48; C21 11.36 7.85 8.14; C22 12.63 7.47 7.42; N23 11.42 8.37 9.35; H24 6.98 7.05 7.85; H25 7.08 8.66 7.16; H26 7.81 7.29 6.30; H27 10.15 7.22 6.49; H28 12.78 8.10 6.54; H29 13.50 7.56 8.06; H30 12.57 6.44 7.06; H31 12.36 8.47 9.71"}, {"state": "MnCl₂", "formula": "MnCl₂", "bonded_neighbours_Å": {"Mn1": "Cl2 2.16, Cl3 2.16"}, "bader_charges_e": {"Mn1": 1.31, "Cl3": -0.66}, "moments_muB": {"molecule": 5.0, "Mn1": 4.75, "Cl2": 0.13, "Cl3": 0.13}}]}, "notes_on_the_results": {"doubts": ["The relaxation of Mn(acnac)₂ ran out of steps, with a largest force of 0.05 eV/Å."]}, "run_times": ["r²SCAN+rVV10 relaxation in our DFT code, with the learned potential PET-MAD choosing the steps, 10 runs (69 to 100 atoms): 179 to 1,156 s each on 16 vCPUs (AMD EPYC, Intel Xeon).", "r²SCAN+rVV10 single point in our DFT code, with a search for lower electronic states, 10 runs (69 to 100 atoms): 123 to 525 s each on 16 vCPUs (AMD EPYC, Intel Xeon, Intel Xeon 6975P-C).", "search for low forms with the learned potential PET-MAD and D3(BJ), 7 runs (69 to 100 atoms): 584 to 2,284 s each on 16 vCPUs (AMD EPYC, Intel Xeon).", "search for low forms with the learned potential PET-MAD and D3(BJ) (72 atoms): 858 s on 32 vCPUs (AMD EPYC).", "rev-vdW-DF2 single point in our DFT code, with a search for lower electronic states, 5 runs (69 to 100 atoms): 45 to 152 s each on 16 vCPUs (AMD EPYC, Intel Xeon).", "RPBE single point in our DFT code, with a search for lower electronic states, 5 runs (69 to 100 atoms): 33 to 91 s each on 16 vCPUs (AMD EPYC, Intel Xeon 6975P-C).", "HSE06-D3(BJ) single point in our DFT code, with a search for lower electronic states, 3 runs (69 to 72 atoms): 20 to 24 s each on one H200.", "ωB97M-V single point in our DFT code, with a search for lower electronic states, 2 runs (69 to 72 atoms): 53 to 66 s each on one H200.", "anneals by molecular dynamics, and relaxations with a learned potential, and not DFT, 4 runs (69 to 100 atoms): 57 to 120 s each on one shared H100.", "HSE06-D3(BJ) single point in our DFT code, with a search for lower electronic states, 2 runs (86 to 100 atoms): 25 to 37 s each on one H100.", "ωB97M-V single point in our DFT code, with a search for lower electronic states, 3 runs (69 to 100 atoms): 66 to 73 s each on one H100.", "search for a molecule's low forms with the learned potential OrbMol-v2, 4 runs (2 to 31 atoms): 9 to 426 s each on 8 vCPUs (AMD EPYC, Intel Xeon).", "r²SCAN+rVV10 relaxation of a molecule in our DFT code, with the learned potential OrbMol-v2 choosing the steps, 6 runs (2 to 31 atoms): 13 to 604 s each on 16 vCPUs (AMD EPYC, Intel Xeon).", "r²SCAN+rVV10 single point of a molecule in our DFT code, with a search for lower electronic states, 3 runs (2 to 16 atoms): 37 to 61 s each on 8 vCPUs (AMD EPYC).", "rev-vdW-DF2 single point of a molecule in our DFT code, with a search for lower electronic states, 3 runs (2 to 16 atoms): 21 to 35 s each on 8 vCPUs (AMD EPYC).", "RPBE single point of a molecule in our DFT code, with a search for lower electronic states, 3 runs (2 to 16 atoms): 9 to 20 s each on 8 vCPUs (AMD EPYC).", "HSE06-D3(BJ) single point of a molecule in our DFT code, with a search for lower electronic states, 2 runs (3 to 16 atoms): 15 to 19 s each on one H200.", "ωB97M-V single point of a molecule in our DFT code, with a search for lower electronic states, 2 runs (3 to 16 atoms): 20 to 23 s each on one H200.", "HSE06-D3(BJ) single point of a molecule in our DFT code, with a search for lower electronic states (2 atoms): 17 s on 8 vCPUs (AMD EPYC).", "ωB97M-V single point of a molecule in our DFT code, with a search for lower electronic states (2 atoms): 60 s on 8 vCPUs (AMD EPYC).", "r²SCAN+rVV10 single point of a molecule in our DFT code, with a search for lower electronic states, 3 runs (31 atoms): 345 to 398 s each on 16 vCPUs (Intel Xeon, Intel Xeon Platinum 8488C).", "rev-vdW-DF2 single point of a molecule in our DFT code, with a search for lower electronic states (31 atoms): 137 s on 16 vCPUs (Intel Xeon Platinum 8259CL).", "RPBE single point of a molecule in our DFT code, with a search for lower electronic states (31 atoms): 62 s on 16 vCPUs (Intel Xeon Platinum 8488C).", "HSE06-D3(BJ) single point of a molecule in our DFT code, with a search for lower electronic states (31 atoms): 29 s on one H100.", "ωB97M-V single point of a molecule in our DFT code, with a search for lower electronic states (31 atoms): 127 s on one H100.", "r²SCAN+rVV10 single point of the bulk crystal in our DFT code, with a search for lower electronic states (3 atoms): 7 s on 16 vCPUs (AMD EPYC).", "rev-vdW-DF2 single point of the bulk crystal in our DFT code, with a search for lower electronic states (3 atoms): 6 s on 16 vCPUs (AMD EPYC).", "RPBE single point of the bulk crystal in our DFT code, with a search for lower electronic states (3 atoms): 6 s on 16 vCPUs (AMD EPYC).", "HSE06-D3(BJ) single point of the bulk crystal in our DFT code, with a search for lower electronic states (3 atoms): 14 s on one H100.", "ωB97M-V single point of the bulk crystal in our DFT code, with a search for lower electronic states (3 atoms): 23 s on one H200."]}